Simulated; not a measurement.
{"formula": "C16H32O4", "space_group": "P-1", "property": "refractive index and optical absorption", "method": {"name": "r²SCAN+rVV10 by independent particles, moved to HSE06's gap, without excitons, local fields, phonons or spin–orbit coupling", "program": "dft", "known_error": "In our tests on three crystals of molecules or rare-gas atoms the refractive index was 6 to 9% too high, partly because their relaxed cells are denser than the measured ones."}, "notes": ["The onsets rest on HSE06's gap, which is too narrow in such crystals, and leave out excitons, which lower a real edge and so take back much of that error, or reverse it. In our two tests, that gap lay 0.3 and 0.4 eV above the measured edge of absorption.", "Coordinates of k are in the reciprocal axes of the conventional cell.", "The remaining notes are on the crystal's structure and ground state.", "In a crystal of molecules, the gap in r²SCAN+rVV10 was typically 35 to 45% narrower than by G₀W₀ in our tests."], "caution": "The crystal's structure or ground state is in some doubt; see the notes after the results.", "values": {"refractive_index_at_long_wavelengths": 1.57, "electronic_permittivity": 2.48, "refractive_index_at_589_nm": 1.59, "refractive_index_at_589_nm_by_polarisation": {"at 46° from a": 1.56, "at 44° from a": 1.58, "at 42° from c": 1.62}, "birefringence_at_long_wavelengths": 0.056, "birefringence_at_589_nm": 0.062, "abbe_number": 62, "onset_of_direct_absorption_at_1_per_μm_eV": 6.5, "onset_above_band_gap_eV": 0.02, "onset_of_direct_absorption_at_10_per_μm_eV": 6.5, "direct_absorption_at_589_nm_per_μm": 0, "efficiency_of_an_ideal_solar_cell_0.5_μm_thick_by_direct_absorption_percent": 0.0}, "structure": {"cell": {"a": 5.797, "b": 7.922, "c": 9.142, "alpha": 99.62, "beta": 97.83, "gamma": 98.85}, "sites": [["C", "2i", 0.0271, 0.0679, 0.0569], ["C", "2i", 0.0698, 0.42, 0.2724], ["C", "2i", 0.0276, 0.1148, 0.6959], ["C", "2i", 0.13, 0.8941, 0.8296], ["C", "2i", 0.1643, 0.7035, 0.7948], ["C", "2i", 0.2701, 0.6531, 0.9406], ["C", "2i", 0.3349, 0.6878, 0.6814], ["C", "2i", 0.4079, 0.1872, 0.6357], ["H", "2i", -0.0507, 0.1242, 0.5821], ["H", "2i", 0.0779, 0.8378, 0.2209], ["H", "2i", 0.034, 0.5518, 0.3014], ["H", "2i", 0.1541, 0.385, 0.3745], ["H", "2i", 0.1464, 0.6549, 0.0208], ["H", "2i", 0.1944, 0.4216, 0.1928], ["H", "2i", 0.1984, 0.1534, 0.0734], ["H", "2i", 0.2592, 0.7168, 0.5745], ["H", "2i", 0.3052, 0.9766, 0.8702], ["H", "2i", 0.3081, 0.5214, 0.9161], ["H", "2i", 0.3251, 0.1912, 0.5215], ["H", "2i", 0.3715, 0.5554, 0.6606], ["H", "2i", 0.4347, 0.7414, 0.9953], ["H", "2i", 0.4596, 0.0599, 0.6362], ["H", "2i", 0.4355, 0.7111, 0.3291], ["H", "2i", 0.5035, 0.7772, 0.7232], ["O", "2i", 0.0328, 0.9368, 0.6889], ["O", "2i", 0.2517, 0.2208, 0.7399]], "relaxed_in": "r²SCAN+rVV10", "starting_structure": "a measured one from the Crystallography Open Database"}, "ground_state": {"method": "r²SCAN+rVV10", "program": "dft", "energy_above_hull_meV_per_atom": 138, "magnetic_order": "none"}, "notes_on_the_results": {"notes": ["Every transition is moved up by 1.19 eV, which makes the least direct gap 6.50 eV, as in HSE06. That is also its band gap, to within 0.02 eV.", "The transition across r²SCAN+rVV10's least direct gap, at a point near k = (0.08, −0.33, 0.25), is weak: its Kane energy 2|p|²/m is 0.60 eV, as a mean over polarisations. The first transition at that point whose mean Kane energy is 1 eV or more lies 2.89 eV higher. But absorption is strong just above that gap, so the transition across the least direct gap doesn't describe the edge.", "Some polarisation reaches 1 per μm at 6.50 eV, and each has done so by 7.38 eV. But they don't all reach it at once until 7.83 eV.", "Up to 13 eV, the mean ε₂, smoothed by 0.1 eV, has a peak of 1.3 at 6.6 eV.", "The remaining notes are on the crystal's structure and ground state.", "Its volume ends 11% smaller and its cell's a ends 7% shorter than in the measured structure from which it began. The calculation leaves out thermal and zero-point expansion."]}, "run_times": {"this_property": ["HSE06 single point with band energies (52 atoms, 12 k-points, bands at 7 k-points): 20 s on 16 vCPUs (Intel Xeon).", "r²SCAN+rVV10 single point with independent-particle optics (52 atoms, 45 k-points, 170 bands, k·p interpolation between the k-points): 18 s on 16 vCPUs (AMD EPYC).", "r²SCAN+rVV10 single point with independent-particle optics (52 atoms, 45 k-points, 1 k-point for the optics, 78 empty bands): 22 s on 16 vCPUs (Intel Xeon).", "Together these used 16 vCPU-minutes."]}}